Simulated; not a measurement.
{"formula": "NdIr3", "space_group": "R-3m", "property": "band gap", "method": {"name": "HSE06, without phonons or spin–orbit coupling", "program": "our DFT code", "known_error": "In our tests HSE06 closed several narrow gaps, of up to 0.3 eV, and an optical one of 0.75 eV. A zero can also be false where the real crystal has a lower symmetry."}, "notes": ["The remaining notes are on the crystal's structure and ground state.", "Nd is calculated as trivalent, with its 4f electrons held in the core, so their moment and levels are left out. Its PAW file is pslibrary's, regenerated with an added f projector that was set by agreement with VASP.", "The ground state's values with spin–orbit coupling are our DFT code's without it, plus the changes that VASP finds in r²SCAN, since our DFT code can't add it with our PAW files that hold 4f electrons in the core."], "caution": "The crystal's structure or ground state is in some doubt; see the notes after the results.", "structure": {"cell": {"a": 5.349, "c": 26.4}, "sites": [["Nd", "3a", 0, 0, 0], ["Nd", "6c", 0, 0, 0.1395], ["Ir", "3b", 0, 0, 0.5], ["Ir", "6c", 0, 0, 0.3318], ["Ir", "18h", 0.1646, 0.8354, 0.4139]], "relaxed_in": "r²SCAN", "starting_structure": "a calculated one from the Materials Project"}, "values": {"band_gap_eV": 0.0}, "ground_state": {"method": "r²SCAN", "program": "our DFT code", "energy_above_hull_meV_per_atom": 0, "band_gap_eV": 0.0, "band_gap_with_spin_orbit_eV": 0.0, "magnetic_order_without_4f_moments": "none"}, "notes_on_the_results": {"notes": ["The remaining notes are on the crystal's structure and ground state.", "Learned potentials relaxed some other structures of this formula and put them higher, and DFT didn't calculate them, so one may still be lower."]}, "run_times": {"this_property": ["Our DFT code, HSE06 single point with band energies (12 atoms, 64 k-points, bands at 9 k-points): 6.6 min on 16 vCPUs (AMD EPYC)."]}}